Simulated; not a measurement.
{"formula": "HfV4Mn5", "space_group": "P4/mmm", "property": "magnetic ordering temperature, exchange couplings and magnons", "method": {"name": "r²SCAN linear response, with a classical Monte Carlo", "program": "The DFT code and UppASD 6.0.2"}, "notes": ["The spins are turned slightly, with all the electrons free to relax, and the energy is mapped on E = −Σ J e·e over pairs of unit vectors, so a positive J favours parallel spins.", "The Curie–Weiss temperature is much rougher than an ordering temperature, and can have the wrong sign where couplings compete.", "A coupling's neighbours are the number of such pairs that an atom of its first site has, on average.", "An element's sites are numbered as they come in the structure.", "The values leave out spin–orbit coupling.", "The remaining notes are on the crystal's structure and ground state.", "r²SCAN can give a metal moments that are too large, or that the real one lacks, and can choose the wrong order.", "r²SCAN's large moments on V or Mn made several metals' volumes over 5% too large in our tests."], "caution": "Some of these results are doubtful; see the notes after them.", "values": {"curie_temperature_K": 2660, "mean_field_temperature_K": 3710, "curie_weiss_temperature_K": -5960, "model_keeps_the_order": true, "magnon_bandwidth_meV": 872, "spin_wave_stiffness_meV_Å2": 5600, "exchange_stiffness_pJ_per_m": 55, "mean_spins_with_what_they_induce_μB": {"V1": 2.4, "V2": 2.48, "Mn1": 2.73, "Mn2": 2.55, "Mn3": 2.74}, "chief_couplings": [{"pair": "V1–Mn2", "distance_Å": 2.55, "neighbours": 4, "spins": "opposed", "J_meV": -152.5}, {"pair": "V2–Mn3", "distance_Å": 2.59, "neighbours": 4, "spins": "opposed", "J_meV": -159.2}, {"pair": "V2–Mn1", "distance_Å": 2.6, "neighbours": 4, "spins": "opposed", "J_meV": -155.4}, {"pair": "V1–Mn3", "distance_Å": 2.62, "neighbours": 4, "spins": "opposed", "J_meV": -146.2}, {"pair": "Mn2–Mn3", "distance_Å": 2.92, "neighbours": 1, "spins": "parallel", "J_meV": -4.4}, {"pair": "Mn1–Mn3", "distance_Å": 2.97, "neighbours": 2, "spins": "parallel", "J_meV": -17.9}, {"pair": "V1–V1", "distance_Å": 3.01, "neighbours": 4, "spins": "parallel", "J_meV": -65.5}, {"pair": "V2–V2", "distance_Å": 2.98, "neighbours": 1, "spins": "parallel", "J_meV": -68.4}, {"pair": "V2–V2", "distance_Å": 3.01, "neighbours": 4, "spins": "parallel", "J_meV": -76.5}, {"pair": "Mn2–Mn2", "distance_Å": 3.92, "neighbours": 1, "spins": "parallel", "J_meV": 74.2}]}, "structure": {"cell": {"a": 3.015, "c": 15.697}, "sites": [["Hf", "1a", 0, 0, 0], ["V", "2g", 0, 0, 0.2135], ["V", "2g", 0, 0, 0.4049], ["Mn", "1d", 0.5, 0.5, 0.5], ["Mn", "2h", 0.5, 0.5, 0.1248], ["Mn", "2h", 0.5, 0.5, 0.3111]], "relaxed_in": "r²SCAN", "starting_structure": "a calculated one from the Alexandria database"}, "ground_state": {"method": "r²SCAN", "program": "dft", "energy_above_hull_meV_per_atom": 28, "magnetic_order": "ferrimagnetic"}, "notes_on_the_results": {"notes": ["Its ordering temperature is far above any that has been measured, so it is probably much too high.", "In this calculation it is a metal. The moment on Hf (0.74 μB) counts as induced, and not as a spin. Induced moments are by Hirshfeld's partitioning.", "All of one atom's couplings add up to: V1 +1020, V2 +982, Mn1 +1010, Mn2 +690, Mn3 +1000 meV. In such a sum each counts as positive where it favours this order. The model fades them out between 12 and 24 Å, and each sum is of the faded ones, though the chief couplings are given whole. In the model, parallel spins lie 1240 meV per spin above this order, with the structure held.", "In the model this order is stable against every small turn, so no spiral, canting or other order lies lower.", "Couplings that oppose this order cancel 31% of those that favour it. The Monte Carlo's figure is sensitive to errors in that share. In a ferrimagnet the Curie–Weiss temperature describes only the susceptibility far above the transition, and says little about the transition itself.", "The magnons are from linear spin-wave theory without anisotropy. The higher magnons would be broadened by the electrons' spin flips.", "The response is on a k-mesh of 648 points, with a smearing of 0.1 eV.", "A metal's distant couplings converge slowly. In our test on 142 metals of up to 16 atoms, by the force theorem, a k-mesh 1.5 times as fine, with the couplings faded out by 36 Å, changed the mean-field temperature by a median 1%. It changed those stiffnesses and magnon speeds that we would give as values by a median 3%, and one in ten by over 14%, and it reversed the order's stability against small turns in 9 of the metals."]}, "run_times": {"this_property": ["r²SCAN single point (10 atoms, 98 k-points, spin-polarised, light settings): 22 s on 4 vCPUs (Intel Xeon).", "r²SCAN single point with exchange couplings (10 atoms, 648 k-points, spin-polarised): 18 min on 8 vCPUs (Intel Xeon).", "UppASD, classical Heisenberg Monte Carlo temperature scan with the model's ground state and spin waves (9 spins and 16,453 couplings per cell, supercells of some thousands of spins): 29 min on 4 vCPUs (Intel Xeon).", "Together these used 4.3 vCPU-hours."]}}